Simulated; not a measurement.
{"property": "binding energies and charge levels of a defect pair", "host": "4H-SiC", "formula": "SiC", "space_group": "P6_3mc", "defect": "P on a site of C next to P on a site of Si", "symbol": "P_C–P_Si", "method": "The defects' values and the gaps are calculated by DFT, and not measured. The main ones are the hybrid HSE06's, with r²SCAN's beside them where those were obtained. The program is the DFT code, a plane-wave PAW code, at 420 eV, with one mean-value k-point in each supercell. In every functional the cell is held at r²SCAN's lattice, and the host's sites and the distances between them are r²SCAN's. At each charge r²SCAN relaxed many starts in the small cell (sites, bonds made or broken, spins and random moves), and the best of those in the main cell. HSE06 then relaxed the best few at the charges that might be stable, with further starts where a carrier might settle on one atom. In the main cell the lowest states' energies add r²SCAN's change from that k-point to a 2×2×2 mesh. Charged cells have Kumagai and Oba's correction (Phys. Rev. B 89, 195205), by our own code, with the static permittivity. Band edges are the perfect crystal's in the same functional, a hybrid's from a coarse mesh plus r²SCAN's change to a fine one, and they aren't shifted to the measured gap. As a check of the size, r²SCAN's lowest structures were relaxed again in the large cell. There is no spin–orbit coupling, dispersion term or vibrational energy. Each run's spin is collinear and fixed. Open shells with no net spin were tried only on dangling bonds in a covalent crystal, or where some moments had turned over by themselves. Holes on separate anions were mostly tried only with parallel spins, so their net spin is undecided.", "known_error": "Against 60 measured levels of pairs, most of them in Si and none a deep one in an oxide, this method's HSE06 missed by 0.09 eV on average and by at most 0.42, so close levels or spins may be in the wrong order, and 14 of the 60 came out metastable or at or beyond a band's edge. Against 18 measured binding energies HSE06 missed by 0.21 eV on average and by at most 0.74, nearly always binding too strongly. Other functionals' values weren't checked against measurements. Levels in wide-gap oxides and nitrides are probably less sure, since they move with the share of exact exchange. The large cell moved about 95% of r²SCAN's levels and bindings by 0.09 eV or less, though it tends to move a layered host's further. Searching 61 defects again, with three times the random moves, found a lower state in HSE06 for 5 of them, by 0.2 to 0.5 eV, and at 7 of 183 stable charges.", "definitions": "The two parts are nearest neighbours of their kinds of site, and an interstitial lies beside its partner or on an atom beside it. A binding energy is the separate parts' energy less the pair's, so it's positive where they attract. At a fixed charge the parts share it in the cheapest way that their counted states allow, which may leave a hole (h⁺) or an electron (e⁻) to the crystal. At a given Fermi level each has its own stable charge, and electrons come and go at that level. A neutral defect is the lowest of its neutral state and its charged ones with their carriers given to the crystal, at the band's edge or self-trapped. Each charge has the lowest sites, shape and spin that were found for it, so a level may join states on unlike sites. Levels are thermodynamic. Stable charges, structures and unlabelled values are HSE06's. A level at or just beyond an edge is of a localised state, and may lie inside the real gap, above all where HSE06's is too narrow. Another functional's values are for the same charges, from its own valence band, and may lie outside its own gap. They're left out where no such state was obtained in it, or its lowest isn't counted. A state isn't counted if a carrier has over 30% of its weight spread on the far half of the atoms, so shallow, hydrogen-like levels are missing, and such a donor or acceptor shows as charged across the gap. Nor is one in which the host breaks down at an extreme charge, by joining its anions with more holes than the parts bring or by further atoms leaving their sites, though most that have a milder charge's shape do count, as do most pairs with v_O at +2. Such states weren't searched in full. A state's energy is its cell's less the perfect cell's, with its electrons exchanged at the valence band's top and no reservoir for its atoms. Its nearest atoms are in Å from its middle. An atom's moment is the spin in its share of the cell, which can be a neighbour's dangling bond's. A small v is a vacancy.", "notes_with_values_in_HSE06_unless_they_name_another_method": [], "band_gap_eV": {"HSE06": 3.14, "r2SCAN": 2.6}, "binding_energies": {"at_fixed_charge": [{"reaction": "P_C(+1) + P_Si(+1) → P_C–P_Si(+2)", "binding_eV": {"HSE06": -0.41, "r2SCAN": -0.38, "r2SCAN_in_the_large_cell": -0.38}}, {"reaction": "P_C(+1) + P_Si(+1) + 2 e⁻ → P_C–P_Si(0)", "binding_eV": {"HSE06": 0.94}}], "by_fermi_level_in_HSE06": [{"fermi_level": "the valence band's top", "reaction": "P_C(+1) + P_Si(+1) → P_C–P_Si(+2)", "binding_eV": {"HSE06": -0.41}}, {"fermi_level": "mid-gap", "reaction": "P_C(+1) + P_Si(+1) → P_C–P_Si(+2)", "binding_eV": {"HSE06": -0.41}}, {"fermi_level": "the conduction band's bottom", "reaction": "P_C(+1) + P_Si(+1) + 2 e⁻ → P_C–P_Si(0)", "binding_eV": {"HSE06": 0.94}}], "between_neutral_defects_in_HSE06": {"binding_eV": {"HSE06": 0.94}, "with_their_carriers_in_the_crystal": ["P_C(+1)", "P_Si(+1)"]}, "further_apart_in_r2SCAN": {"charge": 2, "about": "Some pairings beyond nearest neighbours, on the nearest pair's kinds of site, each relaxed once at its spin, with no search. A negative energy means that it's bound more strongly.", "pairings": [{"sites_apart_Å": 3.61, "energy_above_the_nearest_pair_eV": {"r2SCAN": 0.06}}]}}, "stable_charges_in_HSE06": [2, 0], "charge_transition_levels": [{"transition": "(+2/0)", "above_valence_band_eV": {"HSE06": 2.46, "r2SCAN": 2.04, "r2SCAN_in_the_large_cell": 2.03}, "below_conduction_band_in_HSE06_eV": 0.68}], "levels_of_metastable_charges_between": [{"transition": "(+2/+1)", "above_valence_band_eV": {"HSE06": 2.47, "r2SCAN": 2.0, "r2SCAN_in_the_large_cell": 1.99}, "below_conduction_band_in_HSE06_eV": 0.67}, {"transition": "(+1/0)", "above_valence_band_eV": {"HSE06": 2.46, "r2SCAN": 2.08, "r2SCAN_in_the_large_cell": 2.07}, "below_conduction_band_in_HSE06_eV": 0.68}], "parts_alone": {"P_C": {"stable_charges_in_HSE06": [1], "charge_transition_levels": []}, "P_Si": {"stable_charges_in_HSE06": [1], "charge_transition_levels": []}}, "states": [{"method": "HSE06, with r²SCAN's change to the finer mesh in its energy", "charge": 2, "stable_for_fermi_levels_eV": [0.0, 2.46], "net_spin_μB": 0, "structure": "One P lies on a 4-fold site of C, with 1 P at 2.10 Å and 3 Si at 2.16 to 2.18 Å. One P lies on a 4-fold site of Si, with 3 C at 1.79 Å and 1 P at 2.10 Å. Those two atoms are 2.10 Å apart.", "energy_eV": {"HSE06": -625.175}, "of_which_Kumagai_Oba_correction_eV": 0.823, "nearest_atoms": ["P -0.86 0.49 -0.35", "P 0.86 -0.49 0.35", "C 0.71 -2.14 -0.33", "C 2.21 0.46 -0.33", "C 0.71 -0.41 2.14", "Si -0.86 2.53 0.37", "Si -2.63 -0.53 0.37", "Si -0.86 0.50 -2.53"]}, {"method": "HSE06, with r²SCAN's change to the finer mesh in its energy", "charge": 1, "stable_for_fermi_levels_eV": null, "net_spin_μB": 1, "structure": "One P lies on a 4-fold site of C, with 3 Si at 2.16 to 2.17 Å and 1 P at 2.21 Å. One P lies 0.43 Å from a 4-fold site of Si, with 3 C at 1.80 Å and 1 P at 2.21 Å. Those two atoms are 2.21 Å apart. Its largest moments, in μB, are 0.28 on P.", "energy_eV": {"HSE06": -622.704}, "of_which_Kumagai_Oba_correction_eV": 0.249}, {"method": "HSE06, with r²SCAN's change to the finer mesh in its energy", "charge": 0, "stable_for_fermi_levels_eV": [2.46, 3.14], "net_spin_μB": 0, "structure": "One P lies on a 4-fold site of C, with 3 Si at 2.14 to 2.16 Å and 1 P at 2.42 Å. One P lies 0.70 Å from a 4-fold site of Si, with 3 C at 1.81 Å, 1 P at 2.42 Å and 3 Si at 2.53 to 2.54 Å. Those two atoms are 2.41 Å apart.", "energy_eV": {"HSE06": -620.249}, "of_which_Kumagai_Oba_correction_eV": 0, "nearest_atoms": ["P -0.99 0.57 -0.40", "P 0.99 -0.57 0.40", "C 0.43 -2.05 -0.48", "C 1.99 0.65 -0.48", "C 0.42 -0.24 2.09", "Si -1.13 2.61 0.23", "Si -2.83 -0.33 0.23", "Si -1.12 0.65 -2.55", "Si 1.99 -2.88 0.19", "Si 2.00 -1.15 2.65", "Si 3.50 -0.29 0.19"], "next_state_found": {"method": "HSE06, with r²SCAN's change to the finer mesh in its energy", "higher_by_eV": {"HSE06": 0.1}, "net_spin_μB": 0, "structure": "One P lies on a 4-fold site of C, with 3 Si at 2.14 to 2.15 Å and 1 P at 2.45 Å. One P lies 0.74 Å from a 4-fold site of Si, with 3 C at 1.81 Å, 1 P at 2.45 Å and 2 Si at 2.47 to 2.48 Å. Those two atoms are 2.45 Å apart."}}], "search": {"charges_tried": [-2, -1, 0, 1, 2, 3, 4], "r2SCAN_relaxations_in_the_small_cell": 272, "r2SCAN_relaxations_in_the_main_cell": 21, "HSE06_relaxations": 12}, "host_crystal": {"lattice": "relaxed in r²SCAN", "primitive_cell_Å": ["3.0775 0.0000 0.0000", "-1.5388 2.6652 0.0000", "0.0000 0.0000 10.0765"], "atoms_Å": ["Si 0.0000 0.0000 10.0762", "Si 0.0000 0.0000 5.0380", "Si 0.0000 1.7768 2.5194", "Si 1.5388 0.8884 7.5577", "C 0.0000 0.0000 1.8885", "C 0.0000 0.0000 6.9268", "C 0.0000 1.7768 4.4143", "C 1.5388 0.8884 9.4526"], "static_permittivity_in_r2SCAN_xx_yy_zz": [9.7, 9.7, 10.4], "supercells": {"small": {"atoms": 96, "nearest_image_Å": 10.7}, "main": {"atoms": 160, "nearest_image_Å": 12.3, "matrix": [[0, 4, 0], [2, -1, -1], [-5, -2, 0]], "k_point": [0.188, 0.145, 0.25]}, "large": {"atoms": 320, "nearest_image_Å": 15.9}}}, "run_times": ["search of many r²SCAN relaxations, four at a time, in the small cell, 11 runs (96 atoms): 302 to 792 s each on 16 vCPUs (AMD EPYC).", "r²SCAN relaxation, in the main cell, 23 runs: 27 to 112 s each on 8 vCPUs (AMD EPYC, Intel Xeon).", "HSE06 band edges, in the primitive cell (8 atoms): 8 s on 32 vCPUs (AMD EPYC).", "r²SCAN band edges, in the primitive cell, 2 runs (8 atoms): 6 to 10 s each on 32 vCPUs (AMD EPYC).", "HSE06 relaxation, in the main cell, 13 runs: 5 to 11 s each on one H100.", "r²SCAN single point, in the main cell on 2×2×2 k-points, 21 runs: 29 to 131 s each on 16 vCPUs (AMD EPYC, Intel Xeon).", "r²SCAN single point, in the main cell, 8 runs: 19 to 51 s each on 8 vCPUs (AMD EPYC).", "r²SCAN relaxation, in the large cell: 31 s on 32 vCPUs (AMD EPYC).", "r²SCAN relaxation, in the large cell, 3 runs: 4 to 7 s each on one H100."]}